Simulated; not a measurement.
{"material": "amorphous C₆₀H₄₀ at 2.618 g/cm³", "family": "covalent amorphous films", "design": {"base": "C", "second": "H", "second_percent": 40, "third": null, "third_percent": 0, "fourth": null, "fourth_percent": 0, "packing": 104}, "nominal_atomic_percent": {"C": 60.0, "H": 40.0}, "method": "One cell of this glass, which learned potentials quenched from the melt and DFT then relaxed. One cell's values scatter about the glass's. Springs hindered gas molecules from forming while it was hot, and where there is Si they also hinder any O from bonding to C or H. The density is an input. So fast a quench leaves far more dangling bonds than a real film has, and the composition may really crystallise or unmix. VASP then calculated the cells in r²SCAN+rVV10 at one k-point, without spin. A cell counts as relaxed if no force is over 0.15 eV/Å. A learned potential proposes how the ions follow a strain or a field, and directions in which it slides are pinned. That can leave one cell's modulus a fifth too high. The moduli are Voigt's averages, an upper bound. Neighbours are counted within 0.4 Å of the sum of their covalent radii but not across four-membered rings, and their means are over the atoms other than hydrogen. The mean bond length averages each kind of bond's median, and leaves out bonds to hydrogen. The formation energy is from the elements' crystals and molecules, whose runs had their own cutoff and k-meshes, with no correction. The electrons' responses are plain r²SCAN's. The spectrum is of independent electrons on a finer mesh, with the empty bands raised by HSE06's shift. The index is at 633 nm, from ε∞ in a finite field, with that spectrum's dispersion. A defect's absorption can pull a cell's index below √ε∞.", "check_against_measurements": {"summary": "Against measurements on deposited films, at their measured densities, this method's mean error, and its root-mean-square error in a change, were: Young's modulus 15% high and 31% (9 cases, and 4 with no value); index 31% high and 76% (10 cases, and 7 with no value); dielectric constant κ 4% low and 23% (13 cases, and 1 with no value). Over amorphous materials of all sorts, they were 1% high and 2% for 50 bond lengths, and 1% high and 13% for 53 coordination numbers. The index did no better than predicting no change. No formation energy or thermal conductivity was compared.", "properties": {"Young's modulus": {"bar": "missed, with an error in a change of 31%, against a bar of 22% and 143% for predicting no change", "least_change_taken_as_resolved": "37%"}, "dielectric constant κ": {"bar": "missed, with an error in a change of 23%, against a bar of 15% and 40% for predicting no change", "least_change_taken_as_resolved": "27%"}, "mean bond length": {"bar": "missed, with an error in a change of 2.7% among films, against a bar of 2% and 22% for predicting no change", "least_change_taken_as_resolved": "4%"}, "mean coordination number": {"bar": "missed, with an error in a change of 13% (15% among films), against a bar of 10% and 69% for predicting no change", "least_change_taken_as_resolved": "17%"}}, "failed": {"refractive index": "an error in a change of 76%, against a bar of 3.5% and 18% for predicting no change"}}, "atoms_in_the_cell": {"C": 84, "H": 56}, "density_g_per_cm3": 2.618, "youngs_modulus_gpa": 450.823, "mean_coordination": 3.857, "mean_bond_length_angstrom": 1.508, "formation_energy_ev_per_atom": 0.313, "pressure_gpa": 32.958, "bulk_modulus_gpa": 300.134, "shear_modulus_gpa": 180.379, "failures": [], "structure_from_the_learned_potential": {"cubic_cell_side_angstrom": 8.775, "positions_angstrom": {"C": [[1.196, 0.895, 3.444], [4.401, 4.397, 4.508], [3.069, 2.482, 6.881], [0.162, 2.328, 1.437], [6.929, 4.416, 4.09], [0.016, 5.107, 5.33], [1.871, 2.368, 7.768], [8.681, 1.163, 7.101], [8.524, 3.741, 7.383], [4.253, 2.843, 4.146], [2.276, 7.384, 3.891], [3.186, 5.313, 4.49], [5.525, 7.446, 0.61], [1.166, 7.398, 0.653], [1.577, 1.619, 4.704], [8.719, 0.152, 4.006], [1.213, 6.973, 4.839], [0.36, 8.08, 5.151], [6.597, 7.493, 5.349], [5.31, 2.039, 4.974], [2.849, 5.935, 8.412], [3.971, 0.169, 4.852], [4.61, 1.796, 8.334], [2.117, 1.1, 8.539], [2.622, 2.53, 2.297], [7.169, 8.757, 2.205], [2.245, 8.614, 3.122], [2.459, 5.145, 5.867], [6.479, 6.043, 5.28], [4.505, 1.066, 5.727], [0.043, 3.861, 1.563], [0.42, 6.246, 1.191], [7.222, 3.495, 5.243], [6.091, 2.842, 5.911], [6.699, 5.367, 6.599], [1.377, 1.68, 2.082], [7.841, 4.401, 6.259], [2.402, 4.926, 0.729], [7.835, 1.057, 1.321], [4.683, 8.466, 2.616], [0.72, 2.384, 5.391], [5.47, 4.059, 0.683], [0.26, 6.668, 2.585], [3.571, 6.769, 4.201], [0.584, 2.493, 6.894], [0.899, 4.865, 0.722], [5.302, 1.132, 0.7], [5.656, 5.178, 4.186], [3.922, 1.224, 7.087], [2.895, 0.296, 7.619], [7.911, 7.896, 5.987], [8.166, 7.999, 3.05], [6.963, 6.362, 7.665], [3.892, 1.933, 2.892], [5.976, 0.675, 2.887], [4.627, 7.085, 3.172], [6.291, 1.213, 4.161], [3.99, 7.657, 5.224], [2.171, 5.157, 3.352], [5.776, 3.191, 1.884], [6.749, 6.339, 2.299], [6.756, 1.242, 0.307], [8.212, 2.5, 4.698], [3.657, 0.476, 3.367], [8.188, 7.123, 7.276], [7.652, 0.601, 6.185], [6.761, 7.533, 1.385], [2.462, 7.888, 7.276], [7.652, 1.09, 4.712], [1.916, 0.77, 1.034], [2.984, 5.222, 2.068], [4.724, 8.579, 1.053], [7.711, 5.66, 4.456], [3.372, 5.402, 7.076], [0.675, 6.247, 7.311], [7.811, 6.539, 3.284], [1.344, 6.38, 3.467], [1.76, 6.954, 8.124], [0.631, 4.821, 7.974], [2.108, 8.217, 1.588], [1.154, 5.926, 5.891], [5.79, 7.291, 7.946], [5.556, 6.156, 3.082], [5.175, 1.844, 2.021]], "H": [[6.5, 2.251, 6.705], [3.025, 7.711, 1.416], [6.879, 0.486, 8.332], [5.011, 6.548, 0.933], [8.59, 0.454, 0.852], [2.161, 4.11, 5.846], [4.492, 4.249, 5.566], [5.444, 3.517, 6.422], [3.674, 6.473, 0.064], [8.374, 1.12, 8.112], [5.246, 2.564, 7.97], [3.8, 2.308, 0.05], [7.798, 3.397, 8.109], [0.502, 4.337, 4.747], [6.836, 3.046, 1.952], [3.999, 4.573, 7.341], [0.731, 0.477, 7.09], [4.475, 3.938, 0.311], [3.884, 4.644, 2.215], [2.88, 2.957, 1.36], [3.336, 6.233, 2.016], [8.239, 6.238, 0.726], [6.972, 5.445, 1.739], [7.194, 3.964, 3.174], [7.565, 7.486, 0.685], [6.658, 0.7, 6.581], [8.4, 2.712, 3.652], [5.877, 8.018, 5.918], [8.321, 7.907, 8.0], [0.096, 4.186, 2.59], [6.157, 3.925, 8.632], [7.141, 5.77, 8.556], [4.105, 6.082, 6.704], [5.472, 3.755, 2.73], [2.36, 3.293, 2.972], [5.533, 5.087, 0.965], [0.413, 8.116, 0.404], [1.564, 4.284, 3.484], [5.927, 8.263, 7.51], [3.305, 2.717, 4.629], [1.577, 4.486, 7.594], [1.82, 3.159, 8.477], [4.896, 6.904, 7.516], [3.703, 3.293, 7.122], [5.825, 4.847, 6.938], [2.381, 1.14, 5.217], [0.361, 2.276, 0.383], [6.476, 7.908, 4.373], [1.022, 8.665, 5.771], [2.754, 2.62, 5.891], [6.874, 2.179, 8.564], [4.507, 7.384, 6.098], [2.776, 7.461, 6.343], [2.818, 4.005, 0.361], [3.785, 8.575, 0.559], [7.828, 4.132, 1.226]]}}, "structure_relaxed_by_dft": {"cubic_cell_side_angstrom": 8.775, "positions_angstrom": {"C": [[1.192, 0.888, 3.446], [4.387, 4.402, 4.493], [3.098, 2.469, 6.868], [0.147, 2.311, 1.44], [6.922, 4.4, 4.085], [0.019, 5.108, 5.337], [1.893, 2.358, 7.756], [8.694, 1.157, 7.12], [8.534, 3.73, 7.382], [4.245, 2.866, 4.131], [2.276, 7.384, 3.9], [3.18, 5.321, 4.491], [5.526, 7.454, 0.609], [1.178, 7.388, 0.67], [1.588, 1.621, 4.698], [8.71, 0.152, 4.023], [1.215, 6.968, 4.841], [0.356, 8.076, 5.166], [6.583, 7.483, 5.357], [5.288, 2.09, 4.954], [2.852, 5.935, 8.413], [3.977, 0.179, 4.819], [4.621, 1.807, 8.338], [2.149, 1.092, 8.535], [2.6, 2.523, 2.292], [7.178, 8.76, 2.218], [2.247, 8.609, 3.117], [2.459, 5.138, 5.865], [6.473, 6.031, 5.274], [4.594, 1.055, 5.695], [0.031, 3.847, 1.564], [0.427, 6.232, 1.199], [7.223, 3.494, 5.252], [6.085, 2.853, 5.912], [6.698, 5.366, 6.601], [1.361, 1.661, 2.081], [7.842, 4.397, 6.264], [2.404, 4.917, 0.726], [7.841, 1.065, 1.322], [4.696, 8.476, 2.616], [0.734, 2.383, 5.389], [5.45, 4.092, 0.651], [0.251, 6.686, 2.587], [3.579, 6.778, 4.206], [0.599, 2.485, 6.895], [0.903, 4.846, 0.728], [5.309, 1.15, 0.713], [5.642, 5.17, 4.168], [3.966, 1.225, 7.068], [2.929, 0.291, 7.601], [7.901, 7.894, 5.997], [8.168, 7.983, 3.059], [6.96, 6.361, 7.668], [3.887, 1.953, 2.882], [5.951, 0.661, 2.9], [4.631, 7.084, 3.164], [6.249, 1.181, 4.222], [4.017, 7.684, 5.215], [2.158, 5.152, 3.362], [5.761, 3.221, 1.854], [6.754, 6.34, 2.295], [6.755, 1.26, 0.312], [8.213, 2.498, 4.703], [3.649, 0.486, 3.364], [8.187, 7.122, 7.29], [7.656, 0.596, 6.209], [6.772, 7.54, 1.384], [2.472, 7.884, 7.276], [7.641, 1.092, 4.737], [1.924, 0.76, 1.023], [2.969, 5.2, 2.074], [4.734, 8.595, 1.046], [7.703, 5.642, 4.451], [3.379, 5.408, 7.069], [0.677, 6.241, 7.326], [7.802, 6.525, 3.287], [1.333, 6.382, 3.48], [1.766, 6.957, 8.137], [0.633, 4.815, 7.978], [2.129, 8.209, 1.596], [1.154, 5.924, 5.904], [5.782, 7.288, 7.946], [5.542, 6.142, 3.053], [5.179, 1.861, 2.025]], "H": [[6.473, 2.236, 6.697], [3.05, 7.71, 1.414], [6.863, 0.506, 8.333], [5.001, 6.574, 0.951], [8.581, 0.458, 0.83], [2.174, 4.096, 5.854], [4.484, 4.25, 5.552], [5.454, 3.535, 6.433], [3.682, 6.47, 0.068], [8.367, 1.151, 8.124], [5.248, 2.577, 7.962], [3.799, 2.312, 0.036], [7.811, 3.384, 8.111], [0.511, 4.335, 4.765], [6.821, 3.076, 1.896], [4.012, 4.578, 7.328], [0.73, 0.454, 7.136], [4.46, 3.975, 0.261], [3.862, 4.611, 2.222], [2.834, 2.97, 1.356], [3.34, 6.203, 2.03], [8.257, 6.227, 0.717], [6.984, 5.447, 1.725], [7.18, 3.93, 3.173], [7.578, 7.487, 0.692], [6.665, 0.713, 6.608], [8.404, 2.705, 3.657], [5.861, 8.003, 5.925], [8.33, 7.905, 8.013], [0.064, 4.188, 2.589], [6.149, 3.963, 8.609], [7.132, 5.768, 8.562], [4.107, 6.085, 6.681], [5.471, 3.806, 2.693], [2.308, 3.27, 2.977], [5.508, 5.117, 0.954], [0.41, 8.094, 0.44], [1.563, 4.271, 3.529], [5.917, 8.257, 7.503], [3.304, 2.709, 4.627], [1.578, 4.483, 7.602], [1.856, 3.146, 8.47], [4.884, 6.899, 7.521], [3.715, 3.297, 7.1], [5.822, 4.85, 6.948], [2.4, 1.137, 5.203], [0.365, 2.268, 0.389], [6.463, 7.909, 4.384], [1.024, 8.642, 5.8], [2.781, 2.592, 5.874], [6.873, 2.204, 8.583], [4.47, 7.45, 6.134], [2.777, 7.425, 6.369], [2.841, 4.007, 0.356], [3.81, 8.598, 0.528], [7.828, 4.128, 1.189]]}}, "run_times": ["melt and quenches on learned NEPs in LAMMPS, and an anneal on PET-MAD-S 1.6, 6 runs (140 atoms): 12,136 to 15,176 s each on 4 vCPUs (AMD EPYC).", "r²SCAN+rVV10 relaxation in VASP, 6 runs (140 atoms): 309 to 4,183 s each on 16 vCPUs (AMD EPYC, Intel Xeon).", "r²SCAN response to a field in VASP, with no result, 3 runs: 137 to 288 s each on 16 vCPUs (AMD EPYC, Intel Xeon).", "r²SCAN+rVV10 elastic constants in VASP, 6 runs (140 atoms): 730 to 2,597 s each on 16 vCPUs (AMD EPYC, Intel Xeon).", "HSE06 levels in VASP, 4 runs (140 atoms): 190 to 527 s each on 16 vCPUs (AMD EPYC, Intel Xeon).", "r²SCAN optical spectrum in VASP, 4 runs (140 atoms): 369 to 1,214 s each on 16 vCPUs (AMD EPYC).", "r²SCAN response to a field in VASP (140 atoms): 1,086 s on 16 vCPUs (AMD EPYC).", "r²SCAN+rVV10 force constants in VASP (140 atoms): 449 s on 16 vCPUs (Intel Xeon)."]}